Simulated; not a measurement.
{"formula": "SnO", "space_group": "P4/nmm", "property": "dilute substitutional solute", "of": {"solute": "N", "on_the_site_of": "O"}, "method": {"name": "r²SCAN+rVV10 supercell, relaxed in a fixed cell and corrected for its strain", "program": "dft", "known_error": "In pure non-magnetic metals, plain r²SCAN missed 22 measured heats of solution by 0.13 eV on average and up to 0.5, 32 changes of volume by 0.6 Å³ and up to 3.8, with transition metals' the worst, and 18 bindings with a vacancy by 0.07 eV and up to 0.2, and all three heats at saturation were 0.3 to 0.7 eV too high; no compound was checked."}, "notes": ["One atom of N took the place of one of O in a supercell of 64 atoms that repeats every 10.7 Å, and the atoms were relaxed in the fixed cell.", "No site between the atoms was calculated. Each relaxation kept its starting symmetry, so a lower form with less would have been missed. Zero-point motion and the entropy of vibrations are left out.", "The values leave out spin–orbit coupling."], "caution": "Some of these results are doubtful; see the notes after them.", "structure": {"origin_choice": 2, "cell": {"a": 3.794, "c": 4.767}, "sites": [["Sn", "2c", 0.25, 0.25, 0.2403], ["O", "2a", 0.75, 0.25, 0]], "relaxed_in": "r²SCAN+rVV10", "starting_structure": "a measured one from the Crystallography Open Database"}, "values": {"replaces": "O", "heat_of_solution_from_its_element_eV": 0.31, "chemical_potential_of_the_replaced_atom_for_that_heat_from_its_element_eV": -2.93, "heat_of_solution_at_saturation_eV": 0.34, "change_of_volume_Å3_per_solute_atom": -5.1, "strongest_binding_with_a_neighbouring_vacancy_eV": null}, "ground_state": {"method": "r²SCAN+rVV10", "program": "dft", "energy_above_hull_meV_per_atom": 39, "magnetic_order": "none"}, "notes_on_the_results": {"notes": ["With a vacancy of Sn at 2.22 Å, a check fails. The electrons or holes that it frees crowd the bands of so small a supercell, which can make its energy far too high. So any figure below for the binding energy is only as calculated, and doesn't count as a value.", "Its heat of solution on O is 0.31 eV, counted from N₂ molecules. That is for the growth of the host that favours the solute most, with a chemical potential, counted from the element at 0 K, of −2.93 eV for O, in equilibrium with elemental Sn. At saturation the heat on O is 0.34 eV, with chemical potentials, counted from the elements at 0 K, of −0.03 eV for N and −2.93 eV for O, in equilibrium with elemental Sn and solid Sn₃N₄ from the Materials Project. The higher that is, the less dissolves there. The other elements' sites weren't calculated, and may be cheaper. The host lies 39 meV per atom above its competing phases, which set the chemical potentials. Its own atoms' are on average that much higher, and one element's may be several times that, which would shift the heats.", "Relaxing moves the nearest atoms: 4 Sn by 0.06 Å inwards on average. By the cell's stress and the host's bulk modulus, each atom of N would shrink the crystal by 5.1 Å³, or 30% of a mean atom's volume. No moment was put on the solute.", "Its binding energy with a vacancy of O at 2.68 Å is 0.21 eV, so they attract. There the N, which is on O, moves 0.09 Å towards the empty site. With other neighbours it is −1.06 eV for Sn at 2.22 Å. Each is counted from the solute and the vacancy in cells of their own, with every cell corrected for its strain. A lone vacancy takes 1.37 eV on O and 1.63 eV on Sn, in the growth for which the heat of solution is given.", "Only the neutral solute was calculated. The host's bands only touch or overlap slightly, so the real crystal may have a gap, and a charged solute may then cost less.", "The remaining notes are on the crystal's structure and ground state.", "Only estimates put some other structures of this formula higher, so one may still be lower. They rest partly on a stored DFT result in the DFT code's r²SCAN+rVV10, and partly on structures that a learned potential relaxed, and DFT didn't.", "The ground state's bands, in r²SCAN+rVV10, touch or overlap only slightly, and that functional can close a real gap."]}, "run_times": {"this_property": ["Choice of a supercell: 3 s on 16 vCPUs (AMD EPYC).", "r²SCAN+rVV10 single point, 3 runs (4 atoms, 576 k-points): 5 s each on 4 vCPUs, summing to 15 s.", "r²SCAN+rVV10 single point, 10 runs: from 34 s (63 atoms, 16 k-points, spin-polarised) to 2.1 min (63 atoms, 36 k-points, spin-polarised) on 16 vCPUs (AMD EPYC), summing to 9.5 min.", "r²SCAN+rVV10 relaxation in a fixed cell, 11 runs (16 k-points): from 28 s (64 atoms, 4 steps) to 2.4 min (63 atoms, spin-polarised, 6 steps) on 16 vCPUs (AMD EPYC), summing to 9.9 min.", "Together these used 5.2 vCPU-hours.", "Its runs, timed or not, include those on the perfect crystal, but not any shared ones behind its elements' energies and its competing phases."]}}